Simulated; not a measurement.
{"formula": "Th2AlH4", "space_group": "I4/mcm", "property": "surface energy and work function", "of": {"face": "(3 1 0)", "termination": "H, with Th at 0.19 Å beneath it as cut"}, "method": {"name": "r²SCAN on a slab", "program": "dft", "known_error": "In our r²SCAN tests, work functions were 0.2 eV too low on average and up to 0.7 (37 faces of 16 crystals), and five elements' mean surface energies within 21% of measurement; compounds' are untested."}, "notes": ["The surface stress is rough: in our test on one face of a metal, it went from 0.8 to 1.9 N/m with the mesh and the thickness.", "The slab is bare and stoichiometric. A learned potential (PET-OMat) chose its cut and starting positions, from which r²SCAN relaxed it, with its middle held. A reconstruction may have been missed, and no other thickness was tried.", "The values leave out spin–orbit coupling."], "caution": "Some of these results are doubtful; see the notes after them.", "values": {"surface_energy_J_per_m2": 1.12, "work_function_eV": 3.11, "tensile_surface_stress_averaged_over_directions_N_per_m": 1.3, "outer_atoms_move_out_from_slab_middle_A": {"H": -0.01}}, "structure": {"cell": {"a": 7.645, "c": 6.501}, "sites": [["Th", "8h", 0.1646, 0.6646, 0], ["Al", "4a", 0, 0, 0.25], ["H", "16l", 0.1292, 0.6292, 0.35]], "relaxed_in": "r²SCAN", "starting_structure": "a calculated one from the Materials Project", "slab": {"atoms": 70, "thickness_A": 12.1, "surface_cell": {"a": 6.5, "b": 12.52, "gamma": 105.1}}}, "ground_state": {"method": "r²SCAN", "program": "dft", "energy_above_hull_meV_per_atom": 43, "magnetic_order": "none"}, "notes_on_the_results": {"notes": ["Relaxing moves H atoms by up to 1.6 Å, so the values are of a face that has rearranged, and may no longer end as it was cut.", "The cut breaks 15.3 Th–Al (3.29 Å), 15.3 Th–H (2.43 to 2.46 Å) and 5.1 Th–Th (3.56 to 3.74 Å) bonds per nm², besides 15.3 Al–H (3.07 Å) contacts, for the two new faces together."]}, "run_times": {"this_property": ["The learned potential PET-OMat, first guess at the structure, which DFT may not use (14 atoms): 7 s on 4 vCPUs (Intel Xeon).", "The learned potential PET-OMat, screening and relaxations of candidate slabs, 3 runs (at most 112 atoms): from 2.1 min (1 face) to 5.7 min (13 faces) on 16 vCPUs, summing to 10 min.", "r²SCAN relaxation in a fixed cell, 6 runs (cell with vacuum): from 47 s (28 atoms, 36 k-points, 6 steps) to 3.9 min (84 atoms, 18 k-points, 14 steps) on 16 vCPUs, summing to 11 min.", "r²SCAN single point, 11 runs: from 13 s (14 atoms, 972 k-points) to 2.7 min (56 atoms, 45 k-points, cell with vacuum) on 16 vCPUs, summing to 13 min.", "Together these used 9.1 vCPU-hours.", "These runs were for 6 cuts of its faces together."]}}